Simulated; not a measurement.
{"formula": "LaGaO2S", "space_group": "P4mm", "property": "phonon spectrum", "method": {"name": "harmonic phonons by finite displacements in r²SCAN", "program": "Our DFT code for the forces and phonopy 4.13 for the interpolation, with our own scripts for the force constants and sums", "known_error": "In our tests of r²SCAN, 11 of 136 crystals with a measured structure had an imaginary mode, and in 7 crystals whose lowest mode was at 20i to 73i cm⁻¹, VASP's lay within 9 cm⁻¹ of it."}, "notes": ["The force constants are from frozen waves at 10 distinct wavevectors, on a superlattice that is at least 15 Å across.", "The LO–TO splitting is from Born charges and ε∞ found by perturbation theory in our DFT code with r²SCAN.", "The optical frequencies at Γ are without the shift of the longitudinal modes.", "The zone's boundary is listed only where a wave doubles the cell.", "The dispersion's lines are in the reciprocal axes of the conventional cell, and run from Γ up to the wave that doubles the primitive cell. A point with * is interpolated, which is least sure for the lowest branches, and can make a real mode imaginary. At ζ = 0 the longitudinal modes have their shift for that direction.", "A negative frequency is an imaginary one.", "The remaining notes are on the crystal's structure and ground state.", "The gap in r²SCAN is typically 20 to 30% too narrow, by our tests."], "caution": "Some of these results are doubtful; see the notes after them.", "structure": {"cell": {"a": 3.858, "c": 5.664}, "sites": [["La", "1a", 0, 0, 0], ["Ga", "1b", 0.5, 0.5, 0.3632], ["O", "2c", 0.5, 0, 0.2541], ["S", "1b", 0.5, 0.5, 0.7605]], "relaxed_in": "r²SCAN", "starting_structure": "a calculated one from the Open Quantum Materials Database"}, "values": {"has_imaginary_modes": true, "most_imaginary_frequency_cm-1": -186, "most_imaginary_at": "A", "highest_frequency_cm-1": 585, "optical_frequencies_at_gamma_cm-1": [136, 136, 202, 202, 218, 291, 291, 293, 333, 443, 477, 477], "highest_longitudinal_frequency_at_gamma_cm-1": 526, "frequencies_at_zone_boundary_cm-1": {"A": [-186, 118, 137, 137, 185, 211, 211, 248, 248, 255, 347, 347, 353, 535, 568], "M": [-184, 112, 130, 130, 189, 219, 219, 246, 246, 255, 350, 350, 355, 539, 585], "Z": [52, 52, 117, 129, 129, 188, 200, 200, 293, 293, 298, 408, 480, 480, 528], "R": [69, 118, 119, 131, 187, 212, 226, 226, 337, 370, 373, 396, 426, 469, 488], "X": [86, 119, 129, 152, 183, 192, 207, 239, 326, 371, 371, 396, 422, 468, 511]}, "dispersion_cm-1": {"(ζ, 0, 0)": {"ζ = 0": [0, 0, 0, 136, 138, 202, 214, 218, 291, 293, 333, 443, 469, 477, 497], "ζ = 1/8*": [30, 42, 62, 136, 149, 200, 214, 220, 298, 303, 333, 435, 471, 472, 499], "ζ = 1/4*": [57, 78, 116, 135, 170, 195, 206, 229, 313, 333, 334, 417, 460, 473, 505], "ζ = 3/8*": [77, 105, 133, 147, 183, 187, 206, 236, 325, 346, 370, 395, 441, 470, 509], "ζ = 1/2": [86, 119, 129, 152, 183, 192, 207, 239, 326, 371, 371, 396, 422, 468, 511]}, "(ζ, ζ, 0)": {"ζ = 0": [0, 0, 0, 136, 138, 202, 214, 218, 291, 293, 333, 443, 469, 477, 497], "ζ = 1/8*": [39, 43, 95, 143, 152, 208, 212, 221, 278, 302, 333, 430, 454, 481, 519], "ζ = 1/4": [74, 79, 149, 158, 186, 207, 219, 230, 235, 318, 336, 388, 404, 503, 553], "ζ = 3/8*": [-10, 103, 133, 142, 179, 213, 223, 234, 235, 291, 341, 345, 375, 527, 577], "ζ = 1/2": [-184, 112, 130, 130, 189, 219, 219, 246, 246, 255, 350, 350, 355, 539, 585]}, "(0, 0, ζ)": {"ζ = 0": [0, 0, 0, 136, 136, 202, 202, 223, 291, 291, 293, 406, 477, 477, 526], "ζ = 1/8*": [19, 19, 40, 136, 136, 201, 201, 219, 292, 292, 294, 407, 477, 477, 526], "ζ = 1/4*": [35, 35, 76, 134, 134, 200, 200, 208, 292, 292, 296, 408, 478, 478, 527], "ζ = 3/8*": [48, 48, 105, 131, 131, 195, 200, 200, 293, 293, 297, 408, 479, 479, 528], "ζ = 1/2": [52, 52, 117, 129, 129, 188, 200, 200, 293, 293, 298, 408, 480, 480, 528]}}, "density_of_states": {"bin_width_cm-1": 40, "percent_of_modes": [0, 5, 8, 12, 10, 18, 3, 6, 11, 6, 5, 4, 6, 4, 1], "percent_imaginary": 0.6}, "mean_frequency_cm-1": null, "zero_point_energy_meV_per_atom": null, "vibrational_entropy_J_per_K_mol_atoms": null, "isochoric_heat_capacity_J_per_K_mol_atoms": null}, "ground_state": {"method": "r²SCAN", "program": "our DFT code", "energy_above_hull_meV_per_atom": 80, "magnetic_order": "none"}, "notes_on_the_results": {"notes": ["There are imaginary modes at 2 of the 10 wavevectors that were calculated. The lowest calculated mode is 186i cm⁻¹ at A. It has 100% of its kinetic energy on O, and moves the atoms mostly perpendicular to c. O moves furthest. So the crystal would distort at 0 K, unless zero-point motion prevents it. Heat can make such a structure stable, which harmonic phonons can't show.", "The sums over the modes don't count as values, since they need every mode to be real. With every imaginary mode, which is 0.6% of all, taken as a real one of the same size, the sums over the zone give a mean frequency of 270 cm⁻¹, a zero-point energy of 50.1 meV per atom, and at 298 K an entropy of 24.3 and a heat capacity of 21.2 J/(K·mol of atoms)."]}, "run_times": {"this_property": ["Our DFT code, r²SCAN single point, 29 runs: from 12 s (5 atoms, 256 k-points) to 48 s (10 atoms, 128 k-points) on 4 vCPUs (Intel Xeon), summing to 14 min.", "Our DFT code, r²SCAN single point, 28 runs (20 atoms, 64 k-points): 9 to 34 s each on 16 vCPUs, summing to 8.4 min.", "Our DFT code, r²SCAN DFPT permittivity and Born charges with their ground state (5 atoms, 245 k-points, further k-points of its own for the field's response): 59 s on 4 vCPUs (Intel Xeon).", "phonopy, phonon spectrum and thermal properties from given force constants (5 atoms): 2 s on 4 vCPUs (AMD EPYC).", "phonopy, phonon density of states from given force constants (5 atoms): 2 s on 4 vCPUs (AMD EPYC).", "phonopy, phonon dispersion from given force constants (5 atoms): 2 s on 4 vCPUs (AMD EPYC).", "Together these used 3.3 vCPU-hours."]}}